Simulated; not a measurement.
{"formula": "MgGeAs2", "space_group": "I-42d", "property": "surface energy and band edges", "of": {"face": "(1 1 0)", "termination": "As, with MgGe at 0.11 Å beneath it as cut"}, "method": {"name": "r²SCAN on a slab, with HSE06 for the band edges that are marked so", "program": "dft", "known_error": "In our tests on ten faces, ionisation energies were on average 0.4 eV off in HSE06 and 0.8 in r²SCAN, and up to 1.1 and 1.7 too low (MgO), and seven faces' affinities 0.3 and 0.4 eV off on average, and up to 0.9 and 1.2; the surface energy is untested."}, "notes": ["The band edges are the crystal's own, and leave out the face's states in the gap.", "The cut breaks 4.3 Ge–As (2.44 Å) and 4.3 Mg–As (2.62 Å) bonds per nm², for the two new faces together.", "The slab is bare and stoichiometric. A learned potential (PET-OMat) chose its cut and starting positions, from which r²SCAN relaxed it, with its middle held. A reconstruction may have been missed.", "The remaining notes are on the crystal's structure and ground state.", "The gap in r²SCAN is typically 20 to 30% too narrow, by our tests."], "structure": {"cell": {"a": 5.963, "c": 11.097}, "sites": [["Mg", "4a", 0, 0, 0], ["Ge", "4b", 0, 0, 0.5], ["As", "8d", 0.2753, 0.25, 0.125]], "relaxed_in": "r²SCAN", "starting_structure": "a calculated one from the Materials Project", "slab": {"atoms": 40, "thickness_A": 21.1, "surface_cell": {"a": 6.97, "b": 6.97, "gamma": 105.5}}}, "values": {"surface_energy_J_per_m2": 0.67, "ionisation_energy_eV": 5.21, "electron_affinity_eV": 3.99, "ionisation_energy_hse06_eV": 5.38, "electron_affinity_hse06_eV": 3.87, "gap_at_face_eV": 0.88, "empty_surface_states_below_conduction_bottom_eV": 0.33, "tensile_surface_stress_averaged_over_directions_N_per_m": 0.7, "outer_atoms_move_out_from_slab_middle_A": {"As": 0.31}}, "ground_state": {"method": "r²SCAN", "program": "dft", "energy_above_hull_meV_per_atom": 8, "magnetic_order": "none"}, "run_times": {"this_property": ["The learned potential PET-OMat, screening and relaxations of candidate slabs, 3 runs (at most 128 atoms): from 63 s (1 face) to 3.8 min (13 faces) on 16 vCPUs, summing to 6.0 min.", "r²SCAN relaxation in a fixed cell, 11 runs (cell with vacuum): from 69 s (24 atoms, 9 k-points, 6 steps) to 24 min (64 atoms, 8 k-points, 5 steps) on 16 vCPUs (AMD EPYC), summing to 82 min.", "r²SCAN single point, 8 runs: from 5 s (8 atoms, 54 k-points) to 86 s (8 atoms, 1,040 k-points) on 4 vCPUs (AMD EPYC), summing to 3.5 min.", "r²SCAN single point, 23 runs: from 14 s (16 atoms, 105 k-points) to 24 min (64 atoms, 40 k-points, cell with vacuum) on 16 vCPUs, summing to 74 min.", "r²SCAN single point with band energies, 4 runs (cell with vacuum): from 4.8 min (40 atoms, 9 k-points, bands at 20 k-points) to 6.5 min (64 atoms, 15 k-points, bands at 17 k-points) on 16 vCPUs (AMD EPYC), summing to 24 min.", "r²SCAN single point with band energies, 2 runs (8 atoms, bands at 1 k-point): 4 s (32 k-points) and 5 s (75 k-points) on 4 vCPUs (AMD EPYC).", "HSE06 single point with band energies (8 atoms, 75 k-points, bands at 4 k-points): 38 s on 16 vCPUs (AMD EPYC).", "HSE06 single point, 4 runs (cell with vacuum): from 5.9 min (24 atoms, 4 k-points) to 70 min (48 atoms, 6 k-points) on 16 vCPUs (AMD EPYC), summing to 2.3 h.", "HSE06 single point (48 atoms, 6 k-points, cell with vacuum): 38 min on 32 vCPUs (AMD EPYC).", "Together these used 107 vCPU-hours.", "These runs were for 6 cuts of its faces together."]}}